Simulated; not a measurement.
{"step": "BC* → B* + C*", "face": "NbSi₂(10-12)", "about": "Part of a survey of atoms and small clusters of C, B, Si and P, some with N or O, which a precursor or co-reactant might leave in the thermal atomic layer deposition of NbSi2 on itself. The slab was cut from the crystal at rev-vdW-DF2's lattice (a = 4.810, c = 6.607 Å), and is 7.6 Å thick, with its lowest 52% of atoms held and Si outermost. In rev-vdW-DF2 it had the lowest surface energy, by only 1 to 3%, of 24 endings of 6 low-index faces that aren't polar, each in its smallest cell, at chemical potentials midway between those of the film's equilibria with its two neighbouring solids. In rev-vdW-DF2's tests of this slab with Cl, CO and an adatom, a finer k-mesh than the energies' moved an energy of adsorption by up to 0.006 eV (0.5%), a wider cell (where the site was the same) by 0.01 eV (1.0%), and more held layers by 0.03 eV (2.5%), where the percentages are of those energies' mean size.", "method": "Plane-wave PAW DFT in our DFT code. rev-vdW-DF2 made the structures and vibrations, from starts that learned potentials proposed, and r²SCAN+rVV10, optB88-vdW and RPBE are single points on those structures. optB88-vdW is close kin to rev-vdW-DF2, so their agreement shows little, and RPBE has no dispersion, so it binds large fragments too weakly. A star marks what is adsorbed. Each fragment is alone in its cell on a clean face, where a film that grows is crowded and rough. Energies are electronic, with no zero-point energy unless they say so. The slab is Nb27Si60, with its lowest 45 atoms held, in a cell of 1.53 nm² by 22.5 Å, with a dipole correction. Its k-mesh is 2×2 shifted for structures and 3×3 shifted for energies, which are extrapolated from a Gaussian smearing of 0.2 eV. Each energy had a search for lower electronic states. rev-vdW-DF2's also tested for a magnet, and the other methods have spin only where it found one. Wavenumbers are with the slab held still, so by the reduced mass the stretch of a bond to one of its atoms is too low, by up to about half where that atom is much the lighter. Reactants and products are each at their lowest found, and apart, from runs that aren't among those timed here. Atoms count as bonded within 1.22 times the sum of their covalent radii plus 0.1 Å, and hollows of different stacking aren't told apart.", "search": "The learned potential PET-MAD began 18 scans and 40 guesses with the bonds half made, and refined the lowest, which it also tried at 24 other places. Another learned potential climbed from 32 copies of the lowest tops. DFT tried 4 of the lowest paths, and a lower one may exist. Moves between sites and conformers are taken to be faster than the step. One calculator jumped between all these structures, which is the likely cause of any warning on its trajectory's energy.", "known_errors": ["Against 15 barriers of small molecules on Ru, Rh, Ir and NiAl, derived from measurements (three are those of functionals that match molecular beams, one of them RPBE), the mean absolute error was 0.41 eV (46% of the mean size) in rev-vdW-DF2, 0.50 (55%) in r²SCAN+rVV10, 0.35 (39%) in optB88-vdW and 0.16 (18%) in RPBE. On average rev-vdW-DF2 put the 7 from the gas 0.56 eV (77%) too low, the 5 splittings on the surface 0.29 eV (31%) too low and the 3 recombinations 0.28 eV (22%) too high. In rev-vdW-DF2, 29 differences between them of over 0.2 eV (0.87 on average) were 58% off, and 86% had the right sign. So rev-vdW-DF2 missed our pass mark (0.2 eV and 25%, with differences under 50% off and 85% right in sign). RPBE met it. Trends between faces are barely tested. No measured case had a halogen, a precursor or a large ligand, or was on Mo or a silicide.", "No measured case had B, Si, P, a bare cluster or a C–C scission, and the error in an energy of formation grows with each atom.", "A random 162 steps were searched again on PET-MAD alone, about three times as hard and from another seed. In rev-vdW-DF2 its top was over 0.1 eV lower (about 14% of a typical barrier) in 24, and that much higher in 11. Only 10 of the lower ones were converged saddles that lead to the products, and those were at most 0.5 eV lower.", "As a test of the program alone, VASP made r²SCAN+rVV10 single points on the same structures for 1099 steps of smaller fragments without spin. Its barriers differed from our DFT code's by a mean 0.004 eV (0.6% of their mean size), and by at most 0.03."], "outcome": "The top is a saddle that was converged on DFT's forces, with a negative curvature along its mode. DFT relaxations from its two sides gave the structures before and after it. Those could stop at 0.05 eV/Å, so either may be a shelf and no true minimum.", "top_above_the_reactants_eV": {"rev-vdW-DF2": 1.34, "r²SCAN+rVV10": 1.48, "optB88-vdW": 1.31, "RPBE": 1.39, "range": "0.17 eV, 12% of their mean size (0.17 eV without RPBE)"}, "reaction_energy_eV": {"rev-vdW-DF2": 0.41, "r²SCAN+rVV10": 0.51, "optB88-vdW": 0.39, "RPBE": 0.47, "range": "0.12 eV, 27% of their mean size (0.12 eV without RPBE)", "signs": "agree"}, "rates": {"about": "By transition-state theory, at kT/h over the highest in free energy of the top and the two sides, with no tunnelling, diffusion or count of equivalent paths. Where two fragments meet, a constant is per site, and is to be multiplied by both coverages. The adsorbate's atoms vibrate harmonically on a rigid slab, with imaginary modes and those under 50 cm⁻¹ raised to that, which understates the entropy of what is loosely bound.", "°C": [200, 300, 400], "forward": {"rev-vdW-DF2_zero_point_change_to_the_top_eV": -0.05, "rev-vdW-DF2_prefactor_over_the_top_at_300_°C_per_s": "7.4e+12", "log10_rate_constant_per_s": {"rev-vdW-DF2": [-0.9, 1.6, 3.3], "r²SCAN+rVV10": [-2.4, 0.3, 2.2], "optB88-vdW": [-0.5, 1.8, 3.5], "RPBE": [-1.4, 1.1, 2.9], "range": [1.9, 1.5, 1.3], "range_without_RPBE": [1.9, 1.5, 1.3]}}, "backward": {"rev-vdW-DF2_zero_point_change_to_the_top_eV": -0.03, "rev-vdW-DF2_prefactor_over_the_top_at_300_°C_per_s": "7.8e+12", "log10_rate_constant_per_s": {"rev-vdW-DF2": [3.3, 5.0, 6.2], "r²SCAN+rVV10": [2.8, 4.6, 5.9], "optB88-vdW": [3.4, 5.1, 6.3], "RPBE": [3.5, 5.1, 6.3], "range": [0.7, 0.5, 0.4], "range_without_RPBE": [0.6, 0.5, 0.4]}}}, "in_rev-vdW-DF2": {"apart": {"BC*": "B to 2 Nb and 2 Si; C to 2 Nb and 1 Si", "B*": "B to 3 Nb and 3 Si", "C*": "C to 3 Nb and 3 Si"}, "along_the_path": {"before": {"eV_against_the_top_on_the_structures_mesh": -0.8, "parting_B1–C2_Å": 1.6, "bonded": "B to 3 Nb and 3 Si; C to 2 Nb and 1 Si"}, "top": {"eV_against_the_top_on_the_structures_mesh": 0.0, "parting_B1–C2_Å": 2.64, "bonded": "B to 3 Nb and 3 Si; C to 2 Nb and 1 Si"}, "after": {"eV_against_the_top_on_the_structures_mesh": -0.07, "parting_B1–C2_Å": 2.98, "bonded": "B to 3 Nb and 3 Si; C to 2 Nb and 1 Si"}}, "at_the_top": {"bonds_to_the_slab_Å": {"B1–Si(s)": [1.95, 2.0, 2.27], "B1–Nb(s)": [2.45, 2.5, 2.71], "C2–Si(s)": [1.85], "C2–Nb(s)": [2.05, 2.1]}, "bader_charge_e": -2.96, "bader_charges_e": {"B1": -1.44, "C2": -1.52}, "work_function_eV": {"clean": 4.98, "with_it": 4.92}, "d_band_centre_of_the_bonded_atoms_when_clean_eV": 0.61, "largest_move_of_a_slab_atom_Å": 0.78, "wavenumbers_cm-1": "347 350 455 494 613 629", "structure_Å": "B1 0.00 0.00 -0.32; C2 -0.67 2.54 -0.06; Si(s) 0.40 -0.03 -2.23; Nb(s) 1.10 2.36 -1.07; Nb(s) -1.99 -1.15 -1.16; Nb(s) 2.43 -0.46 -0.69; Si(s) -1.92 1.17 -0.02; Si(s) 0.26 -1.90 0.23; Nb(s) -1.86 3.51 -1.50"}}, "doubts": ["Some of these results are doubtful; see the notes after them."], "notes_on_the_results": {"doubts": ["On a rigid slab the saddle has no imaginary mode, so its lowest one is left out of the rates.", "The top moves an atom of the slab by 0.78 Å, so it doesn't simply lie on the face as that was cut."]}, "run_times": ["a search for a fragment's poses with the learned potential PET-MAD (89 atoms): 337 s on 16 vCPUs (Intel Xeon).", "a search for a step's saddles with the learned potential PET-MAD (89 atoms): 834 s on 16 vCPUs (Intel Xeon).", "rev-vdW-DF2 search for a saddle and its ends in our DFT code, with the learned potential PET-MAD choosing the steps, 2 runs (89 atoms): 639 to 856 s each on 16 vCPUs (AMD EPYC, Intel Xeon).", "rev-vdW-DF2 relaxation of a slab in our DFT code (87 atoms): 33 s on 16 vCPUs (AMD EPYC).", "rev-vdW-DF2 single point on a slab in our DFT code, with a search for lower electronic states, 3 runs (87 to 89 atoms): 16 to 218 s each on 16 vCPUs (AMD EPYC).", "r²SCAN+rVV10 single point on a slab in our DFT code, with a search for lower electronic states, 2 runs (87 to 89 atoms): 126 to 541 s each on 16 vCPUs (AMD EPYC, Intel Xeon).", "optB88-vdW single point on a slab in our DFT code, with a search for lower electronic states, 2 runs (87 to 89 atoms): 36 to 61 s each on 16 vCPUs (AMD EPYC, Intel Xeon).", "RPBE single point on a slab in our DFT code, with a search for lower electronic states, 2 runs (87 to 89 atoms): 31 to 52 s each on 16 vCPUs (AMD EPYC, Intel Xeon).", "searches for saddles and their ends with a learned potential, and not DFT (89 atoms): 16 s on one shared H100.", "rev-vdW-DF2 force constants of an adsorbate by finite differences in our DFT code (89 atoms): 310 s on 16 vCPUs (Intel Xeon)."]}